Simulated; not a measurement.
{"formula": "ZrNi4In", "space_group": "F-43m", "property": "pair of antisites", "of": {"defect": "In and Zr on each other's sites", "charge": 0}, "method": {"name": "r²SCAN supercell, relaxed in a fixed cell", "program": "dft", "known_error": "It wasn't checked against measurement; in our tests larger cells changed it by up to 0.52 eV, and may change it by more where the two atoms aren't neighbours or leave their sites."}, "notes": ["Two nearby atoms of unlike elements, from among In, Ni and Zr, were exchanged in a ferromagnetic supercell of 48 atoms that repeats every 9.7 Å, and all atoms were relaxed in the fixed cell."], "caution": "Some of these results are doubtful; see the notes after them.", "values": {"energy_to_exchange_two_nearby_atoms_eV": 1.1}, "structure": {"cell": {"a": 6.861}, "sites": [["Zr", "4a", 0, 0, 0], ["Ni", "16e", 0.6248, 0.6248, 0.6248], ["In", "4c", 0.25, 0.25, 0.25]], "relaxed_in": "r²SCAN", "starting_structure": "a calculated one from the Materials Project"}, "ground_state": {"method": "r²SCAN", "program": "dft", "energy_above_hull_meV_per_atom": 0, "magnetic_order": "ferromagnetic", "kind_of_order_is_decided_in_this_method": false}, "notes_on_the_results": {"notes": ["The cheapest pair is In–Zr (2.97 Å), whose exchange takes 1.10 eV.", "The mean distance to the atoms that were nearest to each site goes from 2.88 to 2.87 Å with Zr on In's site (3 Zr, 1 In and 12 Ni, which end at 2.80 to 3.04 Å) and from 2.88 to 2.88 Å with In on Zr's site (12 Ni, 1 Zr and 3 In).", "It changes the crystal's net moment by −0.56 μB. The supercell loses most of its net moment, so a lone defect's effect on the moment may be very different.", "A learned potential (PET-OMat) gave DFT its first guesses, and found no other low minimum by pushing the atoms around this pair, leaving aside any in which it goes back. Also relaxed: In–Ni (2.84 Å), 0.22 eV higher. That comparison is only on the relaxation's coarser k-points. A further pair was relaxed only with that potential, which puts Ni–Zr (2.85 Å) higher, though it can misrank them.", "The remaining notes are on the crystal's structure and ground state.", "The magnetic order is undecided, since the lowest states are too close to rank with confidence. DFT often gives a metal weak moments that the real one lacks, so this one's may not be real."]}, "run_times": {"this_property": ["The learned potential PET-OMat, relaxations of a supercell with an antisite pair (48 atoms, 3 defect positions): 28 s on 16 vCPUs (AMD EPYC).", "r²SCAN relaxation in a fixed cell, 4 runs (48 atoms, 3×3×3 k-mesh, spin-polarised, 4 steps): 69 s to 2.6 min each on 16 vCPUs (AMD EPYC), summing to 6.3 min.", "r²SCAN single point, 9 runs (48 atoms): from 60 s to 4.8 min (both of those: 3×3×3 k-mesh, spin-polarised) on 16 vCPUs (AMD EPYC), summing to 18 min.", "r²SCAN single point, 3 runs (6 atoms, spin-polarised): from 7 s (6×6×6 k-mesh) to 18 s (12×12×12 k-mesh) on 4 vCPUs (AMD EPYC), summing to 42 s.", "Together these used 6.7 vCPU-hours.", "Its runs, timed or not, include those on the perfect crystal."]}}